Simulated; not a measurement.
{"formula": "In3GaAs4", "space_group": "P-43m", "property": "core-level shift in X-ray photoemission", "of": {"line": "As 3d", "reference": "arsenic, in space group 166"}, "method": {"name": "r²SCAN without spin–orbit coupling, with a core electron taken out of one atom in a supercell of 32 atoms, and the valence electrons relaxed (ΔSCF). Our own script subtracts the reference crystal's result", "program": "VASP 6.6.1, with our DFT code and pydefect 0.10.1 for a charged supercell's images", "known_error": "In our tests on 31 lines of mostly covalent crystals with a gap and no oxygen or halogen, it missed the measured shifts by 0.3 eV on average, usually too high, and by about 0.9 in diamond, AlN and ZnS, while in ionic oxides most shifts were about 1 eV too high."}, "notes": ["The hole leaves the supercell charged. The screening part includes a correction of +0.17 eV for its periodic images, with the electrons' permittivity of 13.1 that our DFT code gives in r²SCAN.", "Counted from the valence band's top, as the known error's measurements of such crystals are too, a shift tells as much of that top as of the atom's charge. Counted from the Fermi level, as most spectra are, the line would lie higher by up to that top's real distance from the conduction band. The top is r²SCAN's, whose error differs between kinds of state, so a small shift between two crystals with unlike tops may be the functional's.", "A positive shift is a higher binding energy than the reference's. The initial-state part is from the level's depth in the ground state, and the screening part is positive where the hole is screened less well than in the reference. Satellites, vibrations and surfaces are left out.", "The level's depth is from the crystal's own cell, and the screening part from two runs of the supercell with the same settings, with the hole and without. There the hole's atom is a species of its own, and the others may have softer PAW files.", "The reference was calculated at its measured structure."], "caution": "Some of these results are doubtful; see the notes after them.", "values": {"binding_energy_from_the_valence_band_top_eV": 40.2, "binding_energy_shift_eV": -1.5, "initial_state_part_eV": -1.66, "screening_part_eV": 0.17, "counted_from": "the valence band's top", "reference_counted_from": "the Fermi level"}, "structure": {"cell": {"a": 5.973}, "sites": [["In", "3c", 0, 0.5, 0.5], ["Ga", "1a", 0, 0, 0], ["As", "4e", 0.2395, 0.2395, 0.2395]], "relaxed_in": "r²SCAN+rVV10", "starting_structure": "an ordered model of a disordered alloy, made by putting other elements into a structure from the Materials Project or the Crystallography Open Database and relaxing it with the learned potential PET-OMat"}, "ground_state": {"method": "r²SCAN+rVV10", "program": "our DFT code", "energy_above_hull_meV_per_atom": 15, "magnetic_order": "none"}, "notes_on_the_results": {"notes": ["In the supercell of the reference, arsenic, the hole raises the Fermi level by 0.2 eV, so these energies may all be too low by up to that much.", "The remaining notes are on the crystal's structure and ground state.", "In r²SCAN+rVV10, a gap as narrow as this crystal's is often half the real one, or less."]}, "run_times": {"this_property": ["Our DFT code, r²SCAN DFPT permittivity and Born charges with their ground state (8 atoms, 256 k-points, 256-point k-mesh for the density and further k-points of its own for the field's response): 31 s on 16 vCPUs (AMD EPYC).", "pydefect, image-charge correction: 2 s on 4 vCPUs (AMD EPYC).", "Its runs, timed or not, include those on its reference."]}}